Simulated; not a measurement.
{"formula": "ZnN2F2", "space_group": "P-3m1", "property": "spin–orbit splittings at the band edges", "method": {"name": "r²SCAN with spin–orbit coupling", "program": "dft", "known_error": "In our tests on 11 semiconductors with no atom heavier than tellurium, r²SCAN's split-off energies were typically 5% under the measured ones (in Carrier and Wei, arXiv:cond-mat/0403409), while its gaps are usually too narrow, and its spin splittings have had only one test against measurement (Sakano et al., arXiv:1205.3005)."}, "notes": ["The bands, and so the gap, were made self-consistent with spin–orbit coupling, with no atom moved.", "The crystal has an inversion, which with time reversal keeps every level twofold, so no band's spins are split.", "The remaining notes are on the crystal's structure and ground state.", "The gap in r²SCAN+rVV10 is typically 20 to 30% too narrow, by our tests."], "structure": {"cell": {"a": 3.159, "c": 7.86}, "sites": [["Zn", "1a", 0, 0, 0], ["N", "2c", 0, 0, 0.4305], ["F", "2d", "1/3", "2/3", 0.1193]], "relaxed_in": "r²SCAN+rVV10", "starting_structure": "a calculated one from the Alexandria database"}, "values": {"r²SCAN_gap_without_the_coupling_eV": 5.57, "r²SCAN_gap_with_the_coupling_eV": 5.53, "valence_top_at": "A", "conduction_bottom_at": "A", "valence_spin_splitting_meV": 0, "valence_spin_splitting_coefficient_α_eV_Å": 0, "conduction_spin_splitting_meV": 0, "conduction_spin_splitting_coefficient_α_eV_Å": 0}, "ground_state": {"method": "r²SCAN+rVV10", "program": "dft", "energy_above_hull_meV_per_atom": 75, "magnetic_order": "none"}, "notes_on_the_results": {"notes": ["Without the coupling, neither edge is a threefold level that lies clear of the other bands, so no split-off energy is given.", "The remaining notes are on the crystal's structure and ground state.", "The crystal's relaxation began in space group C2/m with 5 atoms in the primitive cell, and ended within 0.03 Å of the higher symmetry of space group P-3m1."]}, "run_times": {"this_property": ["r²SCAN single point, 2 runs (5 atoms): 6 s (120 k-points) and 7 s (576 k-points) on 4 vCPUs.", "r²SCAN single point with band energies, 2 runs (5 atoms, 120 k-points): 4 s (bands at 24 k-points) and 12 s (bands at 233 k-points) on 4 vCPUs (AMD EPYC).", "r²SCAN+SOC single point with band energies (5 atoms, 120 k-points, with a search for the band edges over many further k-points): 7 s on 16 vCPUs (AMD EPYC).", "Together these used 3.8 vCPU-minutes."]}}